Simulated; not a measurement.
{"material": "YScO₃/PbTiO₃ on PbTiO₃(001)", "family": "junctions of perovskite oxides", "design": {"substrate": "PbTiO3", "face": "001", "first": "YScO3", "second": "PbTiO3"}, "junction": "YScO₃/PbTiO₃ on PbTiO₃(001)", "structure": "perovskite", "substrate": "PbTiO₃", "face": "(001)", "method": {"program": "dft", "version": "0.2.0 for most permittivities and relaxations of superlattices", "settings": "PAW at 520 eV. Each layer is relaxed in r²SCAN as a strained bulk crystal. Its band edges are those of a dielectric-dependent hybrid, which is PBE0 with its share of exact exchange set once to the inverse of the layer's electronic permittivity in r²SCAN. r²SCAN adds the shifts from a finer k-mesh and from spin–orbit coupling. The potentials at the atoms of an r²SCAN superlattice line up the two layers, whose middles are held while the interfaces relax, and the barriers are the mean of its two interfaces'."}, "check_against_measurements": {"summary": "The barrier for holes was compared with five measured junctions (Schafranek et al., 2011; Treske et al., 2015; Baniecki et al., 2017; Kim et al., 2019; Hoffmann et al., 2026), which are too few for a verdict. Two of the five are photoemission values that their authors think 0.3 and 0.4 eV too small, and two more junctions were left out since laboratories disagree. Its mean error was 0.58 eV in a value, more than the measured values' mean size of 0.34 eV, and 0.43 eV in a change between two junctions, which beats predicting no change (0.73 eV) only through one of the five. Two barriers calculated as 1.1 eV were measured as 0.16 and 0.30 eV, and one calculated as −0.54 eV as 0.15 eV. HSE06, which hadn't been chosen beforehand, did better on the same five, with 0.37 eV in a value and 0.16 eV in a change. The barrier for electrons did worse than predicting no change, with a mean error of 1.2 eV on six junctions, whose values were derived from valence offsets and gaps, or from tunnelling fits that their authors call underestimates (Kim et al., 2017 and 2019; Cho et al., 2021). Alloys and the gaps are unchecked.", "properties": {"barrier for holes": {"bar": "missed, with too few cases, an error in a change of 0.43 eV, against a bar of 0.35 and 0.73 for predicting no change, and an error in a value of 0.58 eV, against a bar of 0.17", "least_change_taken_as_resolved": "0.75 eV"}}, "failed": {"barrier for electrons": "an error in a change of 0.83 eV, against a bar of 0.13 and 0.27 for predicting no change"}}, "warnings": "An alloy is one small ordered cell, the interfaces are undoped, and the atoms don't vibrate. Whether a layer could be grown, or would relax its strain, separate or take another structure, is untested. Each bulk layer keeps a centre of inversion, so a ferroelectric is calculated unpolarised. The superlattice's free planes can polarise. In five junctions with a titanate, barring their moves in the plane changed the r²SCAN line-up by up to 0.05 eV. Relaxed in the DFT code's r²SCAN, eleven alloys' lattice constants lay from 0.1% below to 0.8% above the interpolated ones, so an alloy's strains can be out by that much. Two B cations in equal amounts are in rock-salt order, whose gap may be far from a random alloy's. The layers share an AO plane at one interface and a BO₂ plane at the other, and the barriers are the mean of the two. Those planes leave no charge even where the cations' valences differ, so any electron gas is left out.", "definitions": "The barrier for electrons is the second layer's conduction edge less the first's, and that for holes is the first's valence edge less the second's. Of the four methods, the last is the result, and the only one that the check against measurements speaks of. The substrate only sets the lattice in the plane. Strain is positive under tension, against a lattice that in an alloy is interpolated linearly between calculated ones.", "barriers_from_the_first_layer_into_the_second_eV": {"r²SCAN": {"electrons": -2.659, "holes": -0.413}, "HSE06": {"electrons": -2.798, "holes": -0.719}, "dielectric-dependent hybrid": {"electrons": -3.122, "holes": -1.125}, "that hybrid with spin–orbit coupling": {"electrons": -3.161, "holes": -1.116}}, "calculated_alignment": "straddling (type I)", "layers": [{"material": "YScO₃", "is_an_ordered_model_of_an_alloy": false, "strains_along_the_cell_vectors_in_the_plane_percent": [-0.18, -0.18], "principal_strains_in_the_plane_percent": [-0.18, -0.18], "strain_along_the_growth_percent": 0.49, "mean_bonds_A": {"Sc–O": 2.099}, "mean_B_O_B_angles_degrees": {"in the plane": 141.4, "across the plane": 137.0}, "electronic_permittivity_r2scan": 4.35, "share_of_exact_exchange": 0.23, "orbitals_of_the_edges_r2scan": {"valence": {"O 2p": 0.987, "Y 4d": 0.008}, "conduction": {"O 2p": 0.058, "Sc 3d": 0.834, "Y 4d": 0.108}}, "gap_eV": {"r²SCAN": 4.942, "HSE06": 6.198, "dielectric-dependent hybrid": 6.748, "that hybrid with spin–orbit coupling": 6.743}, "structure_before_relaxing_A": {"symbols": ["O", "O", "O", "O", "O", "O", "O", "O", "O", "O", "O", "O", "Sc", "Sc", "Sc", "Sc", "Y", "Y", "Y", "Y"], "cell": [[5.564, 0.0, 0.0], [0.0, 5.564, 0.0], [0.0, 0.0, 7.891498]], "positions": [[1.2519, 1.5301, -0.197283], [4.0339, 1.2519, 0.197283], [1.5301, 4.3121, -0.197283], [4.3121, 4.0339, 0.197283], [0.278206, 0.0, 1.972874], [2.503794, 2.782, 1.972874], [1.2519, 1.5301, 4.143032], [4.0339, 1.2519, 3.748466], [1.5301, 4.3121, 4.143032], [4.3121, 4.0339, 3.748466], [-0.278206, 0.0, 5.918623], [3.060206, 2.782, 5.918623], [0.0, 0.0, 0.0], [2.782, 2.782, 0.0], [0.0, 0.0, 3.945749], [2.782, 2.782, 3.945749], [2.782, 0.0, 1.972874], [0.0, 2.782, 1.972874], [2.782, 0.0, 5.918623], [0.0, 2.782, 5.918623]]}, "structure_after_relaxing_A": {"symbols": ["O", "O", "O", "O", "O", "O", "O", "O", "O", "O", "O", "O", "Sc", "Sc", "Sc", "Sc", "Y", "Y", "Y", "Y"], "cell": [[5.564, 0.0, 0.0], [0.0, 5.564, 0.0], [0.0, 0.0, 7.921299]], "positions": [[1.086838, 1.698444, 7.384867], [3.868838, 1.083556, 0.536432], [1.695162, 4.480444, 7.384867], [4.477162, 3.865556, 0.536432], [0.716063, 0.30776, 1.980325], [2.065937, 3.08976, 1.980325], [1.086838, 1.698444, 4.497081], [3.868838, 1.083556, 3.424218], [1.695162, 4.480444, 4.497081], [4.477162, 3.865556, 3.424218], [4.847937, -0.30776, 5.940974], [3.498063, 2.47424, 5.940974], [0.0, -0.0, 0.0], [2.782, 2.782, 0.0], [0.0, -0.0, 3.960649], [2.782, 2.782, 3.960649], [2.87588, -0.310596, 1.980325], [-0.09388, 2.471404, 1.980325], [2.68812, 0.310596, 5.940974], [0.09388, 3.092596, 5.940974]]}}, {"material": "PbTiO₃", "is_an_ordered_model_of_an_alloy": false, "strains_along_the_cell_vectors_in_the_plane_percent": [0.0, 0.0], "principal_strains_in_the_plane_percent": [-0.0, -0.0], "strain_along_the_growth_percent": -0.04, "mean_bonds_A": {"Ti–O": 1.969}, "mean_B_O_B_angles_degrees": {"in the plane": 175.1, "across the plane": 173.2}, "electronic_permittivity_r2scan": 7.59, "share_of_exact_exchange": 0.132, "orbitals_of_the_edges_r2scan": {"valence": {"O 2p": 0.735, "Pb 6s": 0.264}, "conduction": {"Ti 3d": 0.999}}, "gap_eV": {"r²SCAN": 1.869, "HSE06": 2.681, "dielectric-dependent hybrid": 2.5, "that hybrid with spin–orbit coupling": 2.467}, "structure_before_relaxing_A": {"symbols": ["O", "O", "O", "O", "O", "O", "O", "O", "O", "O", "O", "O", "Ti", "Ti", "Ti", "Ti", "Pb", "Pb", "Pb", "Pb"], "cell": [[5.564, 0.0, 0.0], [0.0, 5.564, 0.0], [0.0, 0.0, 7.869]], "positions": [[1.2519, 1.5301, -0.196717], [4.0339, 1.2519, 0.196717], [1.5301, 4.3121, -0.196717], [4.3121, 4.0339, 0.196717], [0.278211, 0.0, 1.96725], [2.503789, 2.782, 1.96725], [1.2519, 1.5301, 4.131217], [4.0339, 1.2519, 3.737783], [1.5301, 4.3121, 4.131217], [4.3121, 4.0339, 3.737783], [-0.278211, 0.0, 5.90175], [3.060211, 2.782, 5.90175], [0.0, 0.0, 0.0], [2.782, 2.782, 0.0], [0.0, 0.0, 3.9345], [2.782, 2.782, 3.9345], [2.782, 0.0, 1.96725], [0.0, 2.782, 1.96725], [2.782, 0.0, 5.90175], [0.0, 2.782, 5.90175]]}, "structure_after_relaxing_A": {"symbols": ["O", "O", "O", "O", "O", "O", "O", "O", "O", "O", "O", "O", "Ti", "Ti", "Ti", "Ti", "Pb", "Pb", "Pb", "Pb"], "cell": [[5.564, 0.0, 0.0], [0.0, 5.564, 0.0], [0.0, 0.0, 7.865504]], "positions": [[1.386644, 1.395378, 7.780727], [4.168644, 1.386622, 0.084777], [1.395356, 4.177378, 7.780727], [4.177356, 4.168622, 0.084777], [0.11745, 0.000307, 1.966376], [2.66455, 2.782307, 1.966376], [1.386644, 1.395378, 4.017528], [4.168644, 1.386622, 3.847975], [1.395356, 4.177378, 4.017528], [4.177356, 4.168622, 3.847975], [5.44655, -0.000307, 5.899128], [2.89945, 2.781693, 5.899128], [-0.0, 0.0, 0.0], [2.782, 2.782, 0.0], [-0.0, 0.0, 3.932752], [2.782, 2.782, 3.932752], [2.786169, -0.000458, 1.966376], [-0.004169, 2.781542, 1.966376], [2.777831, 0.000458, 5.899128], [0.004169, 2.782458, 5.899128]]}}], "superlattice": {"thicknesses_A": {"PbTiO₃": 21.6, "YScO₃": 25.7}, "atoms_held": [1, 3, 6, 8, 11, 14, 17, 20, 23, 26, 29, 31, 34, 36, 39, 42, 45, 48, 51, 53, 56, 59, 63, 66, 70, 73, 76, 79, 82, 85, 89, 92, 95, 98, 102, 105, 108, 111, 115, 118], "structure_before_relaxing_A": {"symbols": ["O", "O", "O", "O", "O", "O", "O", "O", "O", "O", "O", "O", "O", "O", "O", "O", "O", "O", "O", "O", "O", "O", "O", "O", "O", "O", "O", "O", "O", "O", "O", "O", "O", "Ti", "Ti", "Ti", "Ti", "Ti", "Ti", "Ti", "Ti", "Ti", "Ti", "Ti", "Pb", "Pb", "Pb", "Pb", "Pb", "Pb", "Pb", "Pb", "Pb", "Pb", "Pb", "O", "O", "O", "O", "O", "O", "O", "O", "O", "O", "O", "O", "O", "O", "O", "O", "O", "O", "O", "O", "O", "O", "O", "O", "O", "O", "O", "O", "O", "O", "O", "O", "O", "O", "O", "O", "O", "O", "O", "Sc", "Sc", "Sc", "Sc", "Sc", "Sc", "Sc", "Sc", "Sc", "Sc", "Sc", "Sc", "Sc", "Y", "Y", "Y", "Y", "Y", "Y", "Y", "Y", "Y", "Y", "Y", "Y", "Y"], "cell": [[5.564, 0.0, 0.0], [0.0, 5.564, 0.0], [0.0, 0.0, 47.374358]], "positions": [[1.386644, 1.395378, 47.289581], [1.386644, 1.395378, 7.780727], [1.386644, 1.395378, 15.646231], [4.168644, 1.386622, 7.950281], [4.168644, 1.386622, 15.815785], [1.395356, 4.177378, 47.289581], [1.395356, 4.177378, 7.780727], [1.395356, 4.177378, 15.646231], [4.177356, 4.168622, 7.950281], [4.177356, 4.168622, 15.815785], [0.11745, 0.000307, 1.966376], [0.11745, 0.000307, 9.83188], [0.11745, 0.000307, 17.697384], [2.66455, 2.782307, 1.966376], [2.66455, 2.782307, 9.83188], [2.66455, 2.782307, 17.697384], [1.386644, 1.395378, 4.017528], [1.386644, 1.395378, 11.883032], [1.386644, 1.395378, 19.748536], [4.168644, 1.386622, 3.847975], [4.168644, 1.386622, 11.713479], [4.168644, 1.386622, 19.578983], [1.395356, 4.177378, 4.017528], [1.395356, 4.177378, 11.883032], [1.395356, 4.177378, 19.748536], [4.177356, 4.168622, 3.847975], [4.177356, 4.168622, 11.713479], [4.177356, 4.168622, 19.578983], [5.44655, 5.563693, 5.899128], [5.44655, 5.563693, 13.764632], [2.89945, 2.781693, 5.899128], [2.89945, 2.781693, 13.764632], [2.89945, 2.781693, 21.630136], [0.0, 0.0, 0.0], [0.0, 0.0, 7.865504], [0.0, 0.0, 15.731008], [2.782, 2.782, 7.865504], [2.782, 2.782, 15.731008], [0.0, 0.0, 3.932752], [0.0, 0.0, 11.798256], [0.0, 0.0, 19.66376], [2.782, 2.782, 3.932752], [2.782, 2.782, 11.798256], [2.782, 2.782, 19.66376], [2.786169, 5.563542, 1.966376], [2.786169, 5.563542, 9.83188], [2.786169, 5.563542, 17.697384], [5.559831, 2.781542, 1.966376], [5.559831, 2.781542, 9.83188], [5.559831, 2.781542, 17.697384], [2.777831, 0.000458, 5.899128], [2.777831, 0.000458, 13.764632], [0.004169, 2.782458, 5.899128], [0.004169, 2.782458, 13.764632], [0.004169, 2.782458, 21.630136], [1.086838, 1.698444, 23.074029], [1.086838, 1.698444, 30.995328], [1.086838, 1.698444, 38.916627], [3.868838, 1.083556, 24.146893], [3.868838, 1.083556, 32.068192], [3.868838, 1.083556, 39.989491], [3.868838, 1.083556, 0.536432], [1.695162, 4.480444, 23.074029], [1.695162, 4.480444, 30.995328], [1.695162, 4.480444, 38.916627], [4.477162, 3.865556, 24.146893], [4.477162, 3.865556, 32.068192], [4.477162, 3.865556, 39.989491], [4.477162, 3.865556, 0.536432], [0.716063, 0.30776, 25.590786], [0.716063, 0.30776, 33.512085], [0.716063, 0.30776, 41.433384], [2.065937, 3.08976, 25.590786], [2.065937, 3.08976, 33.512085], [2.065937, 3.08976, 41.433384], [1.086838, 1.698444, 28.107542], [1.086838, 1.698444, 36.028841], [1.086838, 1.698444, 43.95014], [3.868838, 1.083556, 27.034679], [3.868838, 1.083556, 34.955978], [3.868838, 1.083556, 42.877277], [1.695162, 4.480444, 28.107542], [1.695162, 4.480444, 36.028841], [1.695162, 4.480444, 43.95014], [4.477162, 3.865556, 27.034679], [4.477162, 3.865556, 34.955978], [4.477162, 3.865556, 42.877277], [4.847937, 5.25624, 21.630136], [4.847937, 5.25624, 29.551435], [4.847937, 5.25624, 37.472734], [4.847937, 5.25624, 45.394033], [3.498063, 2.47424, 29.551435], [3.498063, 2.47424, 37.472734], [3.498063, 2.47424, 45.394033], [0.0, 0.0, 23.610461], [0.0, 0.0, 31.53176], [0.0, 0.0, 39.453059], [2.782, 2.782, 23.610461], [2.782, 2.782, 31.53176], [2.782, 2.782, 39.453059], [2.782, 2.782, 0.0], [0.0, 0.0, 27.57111], [0.0, 0.0, 35.492409], [0.0, 0.0, 43.413708], [2.782, 2.782, 27.57111], [2.782, 2.782, 35.492409], [2.782, 2.782, 43.413708], [2.87588, 5.253404, 25.590786], [2.87588, 5.253404, 33.512085], [2.87588, 5.253404, 41.433384], [5.47012, 2.471404, 25.590786], [5.47012, 2.471404, 33.512085], [5.47012, 2.471404, 41.433384], [2.68812, 0.310596, 21.630136], [2.68812, 0.310596, 29.551435], [2.68812, 0.310596, 37.472734], [2.68812, 0.310596, 45.394033], [0.09388, 3.092596, 29.551435], [0.09388, 3.092596, 37.472734], [0.09388, 3.092596, 45.394033]]}, "structure_after_relaxing_A": {"symbols": ["O", "O", "O", "O", "O", "O", "O", "O", "O", "O", "O", "O", "O", "O", "O", "O", "O", "O", "O", "O", "O", "O", "O", "O", "O", "O", "O", "O", "O", "O", "O", "O", "O", "Ti", "Ti", "Ti", "Ti", "Ti", "Ti", "Ti", "Ti", "Ti", "Ti", "Ti", "Pb", "Pb", "Pb", "Pb", "Pb", "Pb", "Pb", "Pb", "Pb", "Pb", "Pb", "O", "O", "O", "O", "O", "O", "O", "O", "O", "O", "O", "O", "O", "O", "O", "O", "O", "O", "O", "O", "O", "O", "O", "O", "O", "O", "O", "O", "O", "O", "O", "O", "O", "O", "O", "O", "O", "O", "O", "Sc", "Sc", "Sc", "Sc", "Sc", "Sc", "Sc", "Sc", "Sc", "Sc", "Sc", "Sc", "Sc", "Y", "Y", "Y", "Y", "Y", "Y", "Y", "Y", "Y", "Y", "Y", "Y", "Y"], "cell": [[5.564, 0.0, 0.0], [0.0, 5.564, 0.0], [0.0, 0.0, 47.374358]], "positions": [[1.104332, 1.535422, 46.851269], [1.386644, 1.395378, 7.780727], [1.425025, 1.309906, 15.626542], [4.168644, 1.386622, 7.950281], [4.185412, 1.359601, 15.834899], [1.571946, 4.419179, 46.817395], [1.395356, 4.177378, 7.780727], [1.35377, 4.088999, 15.618693], [4.177356, 4.168622, 7.950281], [4.162656, 4.132281, 15.832014], [0.195786, -0.062959, 1.904724], [0.11745, 0.000307, 9.83188], [0.192404, -0.090331, 17.705607], [2.619432, 2.651274, 2.00575], [2.66455, 2.782307, 9.83188], [2.585522, 2.718991, 17.715907], [1.408344, 1.301657, 4.057841], [1.386644, 1.395378, 11.883032], [1.288283, 1.435632, 19.945441], [4.15913, 1.289623, 3.844502], [4.168644, 1.386622, 11.713479], [4.021863, 1.212894, 19.470726], [1.381036, 4.098375, 4.038714], [1.395356, 4.177378, 11.883032], [1.640834, 4.359884, 20.016757], [4.205878, 4.080518, 3.827536], [4.177356, 4.168622, 11.713479], [4.338934, 4.014892, 19.476681], [5.438561, 5.485974, 5.896509], [5.44655, 5.563693, 13.764632], [2.914338, 2.705631, 5.907806], [2.89945, 2.781693, 13.764632], [3.177253, 2.582026, 21.533716], [-0.096056, 0.04617, -0.098262], [0.0, 0.0, 7.865504], [-0.006633, 0.092966, 15.743135], [2.782, 2.782, 7.865504], [2.766541, 2.874363, 15.733503], [0.0094, 0.093823, 3.926766], [0.0, 0.0, 11.798256], [-0.08836, 0.132255, 19.726286], [2.770734, 2.880347, 3.924921], [2.782, 2.782, 11.798256], [2.843401, 2.956196, 19.70189], [2.760644, 5.730007, 2.035469], [2.786169, 5.563542, 9.83188], [2.724008, 5.756005, 17.668776], [5.54925, 2.938051, 2.018454], [5.559831, 2.781542, 9.83188], [5.554982, 2.965231, 17.634829], [2.785163, 0.14822, 5.92089], [2.777831, 0.000458, 13.764632], [-0.009979, 2.927982, 5.917697], [0.004169, 2.782458, 13.764632], [0.092159, 2.926238, 21.64897], [1.272778, 1.589655, 23.154131], [1.086838, 1.698444, 30.995328], [1.088408, 1.700826, 38.907547], [4.019393, 1.149595, 24.114279], [3.868838, 1.083556, 32.068192], [3.872706, 1.096959, 39.984148], [3.887355, 0.994098, 0.090663], [1.900268, 4.57672, 23.168794], [1.695162, 4.480444, 30.995328], [1.688151, 4.482108, 38.906462], [4.527548, 3.90031, 24.188794], [4.477162, 3.865556, 32.068192], [4.465833, 3.882766, 39.993961], [4.581801, 3.854993, 0.086158], [0.764377, 0.294906, 25.615717], [0.716063, 0.30776, 33.512085], [0.730156, 0.328254, 41.416766], [2.095987, 3.101922, 25.593629], [2.065937, 3.08976, 33.512085], [2.050501, 3.105603, 41.414692], [1.10274, 1.699122, 28.102843], [1.086838, 1.698444, 36.028841], [1.081892, 1.713598, 43.953969], [3.902246, 1.098967, 27.002418], [3.868838, 1.083556, 34.955978], [3.883957, 1.105901, 42.854156], [1.693365, 4.465064, 28.141307], [1.695162, 4.480444, 36.028841], [1.713019, 4.508437, 43.923529], [4.49525, 3.869332, 27.0459], [4.477162, 3.865556, 34.955978], [4.478896, 3.884739, 42.882904], [5.013534, 5.552587, 21.578107], [4.848931, 5.259487, 29.554137], [4.847937, 5.25624, 37.472734], [4.926397, 5.332318, 45.368392], [3.507249, 2.470329, 29.551788], [3.498063, 2.47424, 37.472734], [3.432135, 2.52111, 45.331079], [0.11491, -0.041015, 23.649487], [0.0, 0.0, 31.53176], [0.00128, 0.008566, 39.444325], [2.817993, 2.799593, 23.655064], [2.782, 2.782, 31.53176], [2.775938, 2.789155, 39.445818], [2.823683, 2.856635, -0.079998], [0.020373, -0.004913, 27.578849], [0.0, 0.0, 35.492409], [0.029118, 0.016084, 43.375089], [2.800262, 2.794612, 27.574501], [2.782, 2.782, 35.492409], [2.756788, 2.791834, 43.381066], [2.936109, 5.279951, 25.524451], [2.87588, 5.253404, 33.512085], [2.887556, 5.263394, 41.429195], [5.494, 2.455914, 25.621689], [5.47012, 2.471404, 33.512085], [5.453181, 2.48401, 41.427885], [2.717784, 0.333437, 21.586716], [2.69167, 0.310655, 29.558708], [2.68812, 0.310596, 37.472734], [2.684083, 0.325203, 45.403999], [0.104902, 3.095064, 29.54797], [0.09388, 3.092596, 37.472734], [0.054206, 3.106556, 45.406474]]}}, "run_times": ["r²SCAN relaxation of a strained layer in the DFT code, 4 runs (20 atoms): 33 to 50 s each on 16 vCPUs (AMD EPYC, Intel Xeon).", "r²SCAN bands and permittivity of a strained layer in the DFT code, 2 runs (20 atoms): 58 to 102 s each on 16 vCPUs (AMD EPYC, Intel Xeon).", "r²SCAN, HSE06, dielectric-dependent hybrid and spin–orbit levels of a strained layer in the DFT code, 2 runs (20 atoms): 115 to 215 s each on 16 vCPUs (AMD EPYC, Intel Xeon).", "r²SCAN relaxation of the superlattice (120 atoms): 406 s on 16 vCPUs (Intel Xeon)."]}